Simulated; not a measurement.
{"material": "amorphous C₄₀Si₃₈H₂₂ at 1.914 g/cm³", "family": "covalent amorphous films", "design": {"base": "Si", "second": "C", "second_percent": 40, "third": "H", "third_percent": 22, "fourth": null, "fourth_percent": 0, "packing": 79}, "nominal_atomic_percent": {"C": 40.0, "H": 22.0, "Si": 38.0}, "method": "One cell of this glass, which learned potentials quenched from the melt and DFT then relaxed. One cell's values scatter about the glass's. Springs hindered gas molecules from forming while it was hot, and where there is Si they also hinder any O from bonding to C or H. The density is an input. So fast a quench leaves far more dangling bonds than a real film has, and the composition may really crystallise or unmix. VASP then calculated the cells in r²SCAN+rVV10 at one k-point, without spin. A cell counts as relaxed if no force is over 0.15 eV/Å. A learned potential proposes how the ions follow a strain or a field, and directions in which it slides are pinned. That can leave one cell's modulus a fifth too high. The moduli are Voigt's averages, an upper bound. Neighbours are counted within 0.4 Å of the sum of their covalent radii but not across four-membered rings, and their means are over the atoms other than hydrogen. The mean bond length averages each kind of bond's median, and leaves out bonds to hydrogen. The formation energy is from the elements' crystals and molecules, whose runs had their own cutoff and k-meshes, with no correction. The electrons' responses are plain r²SCAN's. The spectrum is of independent electrons on a finer mesh, with the empty bands raised by HSE06's shift. The index is at 633 nm, from ε∞ in a finite field, with that spectrum's dispersion. A defect's absorption can pull a cell's index below √ε∞.", "check_against_measurements": {"summary": "Against measurements on deposited films, at their measured densities, this method's mean error, and its root-mean-square error in a change, were: Young's modulus 15% high and 31% (9 cases, and 4 with no value); index 31% high and 76% (10 cases, and 7 with no value); dielectric constant κ 4% low and 23% (13 cases, and 1 with no value). Over amorphous materials of all sorts, they were 1% high and 2% for 50 bond lengths, and 1% high and 13% for 53 coordination numbers. The index did no better than predicting no change. No formation energy or thermal conductivity was compared.", "properties": {"Young's modulus": {"bar": "missed, with an error in a change of 31%, against a bar of 22% and 143% for predicting no change", "least_change_taken_as_resolved": "37%"}, "dielectric constant κ": {"bar": "missed, with an error in a change of 23%, against a bar of 15% and 40% for predicting no change", "least_change_taken_as_resolved": "27%"}, "mean bond length": {"bar": "missed, with an error in a change of 2.7% among films, against a bar of 2% and 22% for predicting no change", "least_change_taken_as_resolved": "4%"}, "mean coordination number": {"bar": "missed, with an error in a change of 13% (15% among films), against a bar of 10% and 69% for predicting no change", "least_change_taken_as_resolved": "17%"}}, "failed": {"refractive index": "an error in a change of 76%, against a bar of 3.5% and 18% for predicting no change"}}, "atoms_in_the_cell": {"C": 48, "H": 26, "Si": 45}, "density_g_per_cm3": 1.914, "youngs_modulus_gpa": 109.159, "mean_coordination": 3.968, "mean_bond_length_angstrom": 1.899, "formation_energy_ev_per_atom": 0.144, "pressure_gpa": -2.792, "bulk_modulus_gpa": 55.483, "shear_modulus_gpa": 46.566, "failures": [], "structure_from_the_learned_potential": {"cubic_cell_side_angstrom": 11.743, "positions_angstrom": {"C": [[3.671, 4.777, 5.462], [0.219, 10.769, 9.272], [7.471, 10.224, 5.582], [1.43, 7.153, 4.987], [1.908, 3.117, 7.565], [4.026, 6.917, 3.361], [2.421, 10.182, 4.389], [3.133, 11.175, 9.788], [9.87, 0.513, 5.247], [0.189, 9.298, 2.289], [0.202, 2.764, 5.152], [9.406, 6.361, 6.309], [5.775, 2.776, 5.787], [4.687, 8.986, 9.073], [7.314, 1.557, 4.12], [5.341, 9.649, 3.889], [5.133, 8.127, 6.32], [6.1, 0.63, 4.022], [1.279, 11.117, 0.387], [1.06, 3.654, 2.375], [1.743, 8.536, 10.604], [10.631, 4.951, 3.56], [9.917, 2.244, 2.891], [2.337, 9.143, 7.405], [4.804, 3.055, 2.95], [10.795, 4.696, 8.366], [8.645, 10.763, 2.9], [8.931, 3.411, 5.605], [2.693, 6.444, 7.769], [1.044, 0.095, 6.385], [8.807, 7.743, 6.576], [0.267, 6.185, 5.491], [6.702, 5.367, 6.89], [11.099, 9.575, 4.919], [4.395, 11.248, 6.637], [1.898, 4.372, 3.51], [9.333, 7.688, 3.641], [10.896, 1.79, 7.858], [3.662, 0.095, 2.422], [9.277, 4.167, 8.362], [11.642, 7.915, 7.723], [3.041, 1.653, 4.893], [3.22, 9.058, 1.484], [0.546, 0.462, 3.301], [9.944, 10.576, 7.59], [7.988, 1.192, 7.352], [7.644, 4.571, 3.179], [6.87, 7.283, 4.542]], "H": [[5.912, 1.151, 1.306], [2.334, 6.42, 8.807], [9.39, 11.492, 10.194], [2.162, 11.606, 0.778], [7.515, 4.349, 2.106], [1.91, 7.458, 10.65], [7.262, 6.929, 1.842], [5.016, 7.163, 0.765], [0.523, 3.16, 9.897], [4.764, 3.681, 2.056], [0.349, 6.199, 1.551], [1.211, 1.356, 10.282], [9.774, 9.118, 10.048], [5.656, 8.644, 9.431], [4.326, 4.25, 7.829], [10.503, 11.52, 1.289], [3.856, 9.548, 0.717], [5.8, 11.615, 9.016], [2.786, 6.365, 1.019], [3.41, 0.117, 1.371], [10.586, 4.491, 0.768], [1.674, 3.252, 1.562], [2.531, 2.595, 8.305], [10.959, 5.153, 9.348], [8.747, 4.544, 9.237], [8.503, 10.81, 1.814]], "Si": [[10.336, 8.966, 6.759], [2.799, 5.994, 4.211], [10.362, 2.193, 5.893], [8.183, 8.481, 5.014], [5.56, 9.921, 5.834], [1.521, 7.603, 6.78], [7.757, 6.529, 3.179], [11.504, 11.428, 4.939], [11.497, 11.735, 7.735], [3.8, 7.27, 1.63], [9.171, 2.25, 8.138], [6.722, 7.076, 6.378], [0.969, 8.946, 4.096], [5.323, 4.423, 6.326], [6.42, 3.253, 3.88], [11.465, 4.896, 1.895], [10.112, 10.429, 9.448], [10.299, 6.419, 4.604], [0.381, 4.512, 4.625], [4.793, 1.109, 5.5], [1.47, 9.29, 0.741], [6.903, 10.682, 3.848], [3.881, 8.066, 7.657], [2.341, 0.291, 3.712], [11.686, 2.231, 3.244], [4.539, 10.971, 8.583], [3.762, 10.039, 3.044], [9.004, 0.847, 3.577], [3.31, 9.478, 10.165], [8.688, 11.427, 6.518], [7.517, 2.189, 5.907], [1.596, 1.913, 6.068], [8.449, 4.822, 6.76], [5.171, 7.837, 4.352], [10.157, 9.279, 3.231], [2.952, 4.686, 7.149], [0.965, 9.096, 8.853], [11.04, 6.215, 7.189], [2.55, 10.597, 6.249], [9.253, 3.732, 3.694], [3.359, 3.385, 4.161], [1.449, 11.65, 10.36], [0.092, 11.174, 1.806], [5.103, 1.207, 2.558], [0.227, 3.208, 8.454]]}}, "structure_relaxed_by_dft": {"cubic_cell_side_angstrom": 11.743, "positions_angstrom": {"C": [[3.658, 4.764, 5.432], [0.222, 10.782, 9.271], [7.475, 10.231, 5.581], [1.425, 7.172, 4.96], [1.898, 3.125, 7.556], [4.033, 6.91, 3.374], [2.422, 10.167, 4.396], [3.142, 11.185, 9.802], [9.884, 0.525, 5.244], [0.174, 9.312, 2.279], [0.205, 2.754, 5.141], [9.411, 6.366, 6.298], [5.767, 2.79, 5.775], [4.684, 8.994, 9.087], [7.312, 1.538, 4.143], [5.345, 9.638, 3.898], [5.141, 8.138, 6.336], [6.066, 0.625, 4.031], [1.272, 11.131, 0.382], [1.046, 3.653, 2.343], [1.741, 8.543, 10.629], [10.646, 4.957, 3.548], [9.919, 2.233, 2.946], [2.339, 9.152, 7.415], [4.801, 3.049, 2.921], [10.784, 4.696, 8.375], [8.642, 10.747, 2.9], [8.943, 3.414, 5.61], [2.709, 6.448, 7.743], [1.053, 0.094, 6.379], [8.787, 7.755, 6.588], [0.281, 6.175, 5.502], [6.708, 5.382, 6.866], [11.088, 9.574, 4.921], [4.396, 11.257, 6.646], [1.897, 4.361, 3.487], [9.335, 7.681, 3.635], [10.89, 1.786, 7.856], [3.665, 0.074, 2.41], [9.263, 4.16, 8.382], [11.639, 7.929, 7.708], [3.044, 1.643, 4.879], [3.21, 9.045, 1.505], [0.552, 0.452, 3.304], [9.954, 10.586, 7.577], [7.985, 1.191, 7.357], [7.647, 4.564, 3.183], [6.87, 7.282, 4.536]], "H": [[5.941, 1.144, 1.31], [2.324, 6.426, 8.777], [9.389, 11.522, 10.176], [2.145, 11.624, 0.798], [7.524, 4.346, 2.104], [1.927, 7.462, 10.669], [7.281, 6.909, 1.833], [5.09, 7.197, 0.807], [0.515, 3.145, 9.915], [4.767, 3.663, 2.015], [0.309, 6.2, 1.478], [1.2, 1.386, 10.264], [9.756, 9.142, 10.069], [5.644, 8.63, 9.463], [4.332, 4.245, 7.797], [10.486, 11.558, 1.324], [3.846, 9.542, 0.735], [5.839, 11.604, 9.001], [2.877, 6.311, 0.991], [3.447, 0.054, 1.348], [10.537, 4.462, 0.769], [1.668, 3.259, 1.528], [2.533, 2.617, 8.307], [10.951, 5.152, 9.363], [8.733, 4.55, 9.257], [8.503, 10.814, 1.81]], "Si": [[10.336, 8.977, 6.752], [2.766, 5.966, 4.204], [10.371, 2.194, 5.928], [8.194, 8.502, 5.002], [5.563, 9.933, 5.849], [1.519, 7.617, 6.767], [7.773, 6.519, 3.179], [11.518, 11.423, 4.943], [11.508, 11.736, 7.731], [3.835, 7.271, 1.615], [9.16, 2.233, 8.199], [6.761, 7.119, 6.426], [0.952, 8.952, 4.081], [5.295, 4.43, 6.339], [6.402, 3.254, 3.874], [11.446, 4.895, 1.868], [10.112, 10.445, 9.443], [10.313, 6.422, 4.605], [0.393, 4.505, 4.631], [4.788, 1.107, 5.498], [1.467, 9.294, 0.731], [6.901, 10.688, 3.842], [3.879, 8.08, 7.672], [2.347, 0.283, 3.704], [11.731, 2.223, 3.261], [4.556, 10.969, 8.603], [3.76, 10.028, 3.049], [8.979, 0.809, 3.594], [3.302, 9.485, 10.178], [8.686, 11.432, 6.512], [7.509, 2.191, 5.916], [1.61, 1.905, 6.067], [8.463, 4.823, 6.761], [5.16, 7.835, 4.413], [10.154, 9.284, 3.225], [2.927, 4.686, 7.128], [0.969, 9.108, 8.845], [11.043, 6.22, 7.211], [2.558, 10.594, 6.254], [9.26, 3.757, 3.732], [3.359, 3.371, 4.136], [1.454, 11.677, 10.359], [0.094, 11.191, 1.801], [5.1, 1.196, 2.543], [0.221, 3.205, 8.465]]}}, "run_times": ["melt and quenches on learned NEPs in LAMMPS, and an anneal on PET-MAD-S 1.6, 6 runs (118 to 119 atoms): 2,684 to 7,940 s each on 4 vCPUs (AMD EPYC, Intel Xeon).", "r²SCAN+rVV10 relaxation in VASP, 6 runs (118 to 119 atoms): 755 to 1,338 s each on 16 vCPUs (AMD EPYC).", "r²SCAN response to a field in VASP, 3 runs (118 atoms): 1,147 to 2,226 s each on 16 vCPUs (AMD EPYC).", "r²SCAN response to a field in VASP (again, by damped steps, as the Born charges had missed their sum rule), 3 runs (118 atoms): 2,892 to 3,806 s each on 16 vCPUs (AMD EPYC, Intel Xeon).", "r²SCAN+rVV10 force constants in VASP, 3 runs (118 atoms): 438 to 1,212 s each on 16 vCPUs (AMD EPYC, Intel Xeon).", "r²SCAN+rVV10 elastic constants in VASP, 6 runs (118 to 119 atoms): 1,016 to 5,259 s each on 16 vCPUs (AMD EPYC, Intel Xeon).", "HSE06 levels in VASP, 4 runs (118 to 119 atoms): 101 to 155 s each on 16 vCPUs (AMD EPYC, Intel Xeon).", "r²SCAN optical spectrum in VASP, 4 runs (118 to 119 atoms): 497 to 925 s each on 16 vCPUs (AMD EPYC).", "r²SCAN response to a field in VASP, with no result: 109 s on 16 vCPUs (AMD EPYC)."]}